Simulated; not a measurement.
{"formula": "Sr2BiRhO6", "space_group": "C2/m", "property": "relaxed structure and formation energy", "method": {"name": "r²SCAN", "program": "dft", "known_error": "On oxides and halides in our tests, it missed measured formation enthalpies by 0.07 eV per atom and volumes by 1% on average. Its competing phases and elements may have used one too. Put on one zero, their energies agreed within 0.13 meV per atom in nine of ten, but about one magnetic run in fifty ended in another state."}, "notes": ["A learned potential took the relaxation's first steps, and DFT finished it. No distortion of lower symmetry was looked for, except any that an order of spins or orbitals brings, so the crystal may be unstable against one.", "The values with spin–orbit coupling rest on a further run, with no atom moved. All the others leave it out. In our tests on four compounds of Pb, formation energies lay 0.12 eV per atom below measured enthalpies on average without the coupling, and 0.03 below with it.", "The hull is built from a list of measured and predicted phases of these elements, in the same method. Most of those were relaxed by a learned potential and then loosely by DFT, which in a few left the potential's cell as it was.", "In our tests the cohesive energies of 22 transition metals missed by 0.4 eV per atom on average, and a compound carries its elements' errors in proportion.", "Without spin–orbit coupling, which lowers free atoms of Tl, Pb, Bi and Po, the cohesive energy is too high.", "A label such as O1 counts that element's sites, in the structure's order.", "Through its 9 O, Sr shares faces with 1 Sr, 1 Bi and 2 Rh, edges with 4 Sr, 3 Bi and 1 Rh, and corners with 6 Sr and 1 Rh. Through its 6 O, Bi shares faces with 2 Sr, edges with 6 Sr, and corners with 6 Rh. Through its 6 O, Rh shares faces with 4 Sr, edges with 2 Sr, and corners with 2 Sr and 6 Bi.", "The formation energy is relative to fcc Sr (ferromagnetic in r²SCAN, unlike the real metal; the moments lower that metal by about 8 meV per Sr atom), rhombohedral Bi, fcc Rh and O₂ molecules.", "Our list of phases has no other structure of this formula, so none was compared."], "caution": "Some of these results are doubtful; see the notes after them.", "structure": {"cell": {"a": 9.889, "b": 5.708, "c": 5.858, "beta": 125.34}, "sites": [["Sr", "4i", 0.2459, 0, 0.7351], ["Bi", "2a", 0, 0, 0], ["Rh", "2d", 0, 0.5, 0.5], ["O", "4i", 0.2575, 0, 0.1673], ["O", "8j", 0.053, 0.2551, 0.3087]], "relaxed_in": "r²SCAN", "before_relaxation": {"source": "a calculated one, made by putting other elements into a structure from the Materials Project or the Crystallography Open Database and relaxing it with the learned potential PET-OMat", "space_group": "C2/m", "cell": {"a": 10.038, "b": 5.816, "c": 5.962, "beta": 124.28}, "sites": [["Sr", "4i", 0.2443, 0, 0.7294], ["Bi", "2a", 0, 0, 0], ["Rh", "2d", 0, 0.5, 0.5], ["O", "4i", 0.2692, 0, 0.174], ["O", "8j", 0.0561, 0.2609, 0.3253]]}}, "values": {"formation_energy_eV_per_atom": -1.886, "energy_above_hull_meV_per_atom": 38, "cohesive_energy_eV_per_atom": 4.72, "band_gap_eV": 0.14, "gap_is_direct": false, "least_direct_gap_eV": 0.24, "density_g_per_cm3": 7.18, "volume_Å3_per_atom": 13.48, "magnetic_order": "none", "formation_energy_with_spin_orbit_eV_per_atom": -1.842, "band_gap_with_spin_orbit_eV": 0.19, "least_direct_gap_with_spin_orbit_eV": 0.29, "dimensions_of_bonding": 3, "is_polar": false, "nearest_neighbours_Å": {"Rh–O": 2.03, "Bi–O": 2.13, "Sr–O": 2.47}, "neighbours": {"Sr": "9 O (5 at 2.47 to 2.56 and 4 at 2.91 to 3.17 Å) [2 more O at 3.27 Å]", "Bi": "6 O (2 at 2.13 and 4 at 2.14 Å) [BiO₆ octahedron, angles 86 to 94°]", "Rh": "6 O (2 at 2.03 and 4 at 2.04 Å) [RhO₆ octahedron, angles 86 to 94°]", "O1": "1 Rh at 2.03 Å, 1 Bi at 2.13 Å (Rh–O–Bi 151°) and 3 Sr (1 at 2.47 and 2 at 2.91 Å)", "O2": "1 Rh at 2.04 Å, 1 Bi at 2.14 Å (Rh–O–Bi 156°) and 3 Sr (1 at 2.55, 1 at 2.56 and 1 at 3.17 Å)"}, "shortest_distances_of_other_pairs_Å": {"Sr–Rh": 3.48, "Sr–Bi": 3.51, "Sr–Sr": 3.97}, "lowest_mixture_of_other_formulas": [{"formula": "SrBiO3", "space_group": "P2_1/c", "share_of_atoms": 0.5, "formation_energy_eV_per_atom": -1.995, "structure_is_from": "the Materials Project"}, {"formula": "SrRhO3", "space_group": "Cmcm", "share_of_atoms": 0.5, "formation_energy_eV_per_atom": -1.853, "structure_is_by_analogy": true}], "energy_above_that_mixture_meV_per_atom": 38}, "notes_on_the_results": {"notes": ["With a gap as narrow as this crystal's, r²SCAN can put the wrong valley lowest, as it does in Ge.", "No lower state came from starting with parallel or opposed spins.", "The band gap is indirect, from the zone-boundary point k = (1, 0, 0) to a point near k = (0.01, 0.45, −0.5). The least direct gap lies at a point near k = (0.01, 0.45, −0.5). Here k is in the reciprocal axes of the conventional cell.", "Spin–orbit coupling changes the gap by at most a third, and on average narrows the direct gaps by under a third of the least one, so the bands are taken not to be inverted by it.", "In r²SCAN, a gap as narrow as this crystal's is often half the real one, or less."]}, "run_times": {"relaxation_and_ground_state": ["The learned potential PET-MAD, first guess at the structure, which DFT may not use (10 atoms): 17 s on 4 vCPUs (AMD EPYC).", "r²SCAN single point, 12 runs (10 atoms): from 8 s (144 k-points, light settings) to 21 s (384 k-points) on 4 vCPUs (AMD EPYC), summing to 2.6 min.", "r²SCAN single point, 5 runs (20 atoms, 72 k-points, spin-polarised, light settings): 8 to 12 s each on 16 vCPUs (AMD EPYC), summing to 50 s.", "r²SCAN relaxation (10 atoms, 5×5×5 k-mesh, 5 steps): 7 s on 16 vCPUs (AMD EPYC).", "r²SCAN single point with band energies (10 atoms, 180 k-points, bands at 259 k-points): 11 s on 16 vCPUs (AMD EPYC).", "r²SCAN single point with band energies, 2 runs (10 atoms, 180 k-points): 13 s (bands at 21 k-points) and 15 s (bands at 30 k-points) on 4 vCPUs (AMD EPYC).", "r²SCAN+SOC single point with band energies, 2 runs (10 atoms, 108 k-points): 11 s (with a search for the band edges over many further k-points) and 12 s (bands at 12 k-points) on 16 vCPUs (AMD EPYC).", "Together these used 38 vCPU-minutes."]}}